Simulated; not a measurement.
{"material": "amorphous Lu₀.₆Ta₀.₄O₁.₁₆N₀.₅ on GaN", "family": "amorphous insulators on GaN and silicon carbide", "design": {"channel": "GaN", "host": "Lu", "guest": "Ta", "share": 0.4, "nitrogen": 0.3}, "what": "one periodic stack of amorphous Lu₀.₆Ta₀.₄O₁.₁₆N₀.₅ and GaN(0001), with two interfaces", "formula": "Ga120Lu24Ta16H18N142O52", "method": "Quenched from the melt with the learned potential PET-MAD, and partly relaxed in r²SCAN with the channel's inner planes held. The barriers use this stack's line-up, HSE06 edges for the channel, and dielectric-dependent PBE0 edges for the vibrating glass. The channel is two mirrored halves, whose backs are capped with hydrogen and face each other across a gap.", "check_against_measurements": {"summary": "Barriers for holes were compared with 18 photoemission values from three groups, mostly of simple oxides on GaN. A change of insulator within one group's values was 0.63 eV off, against 1.03 eV for predicting no change, but among the metal oxides alone it was hardly better than predicting no change. Barriers for electrons failed the same check (1.6 eV off, no better than no change), and oxynitrides, the interface's own dipole and the other properties are unchecked.", "properties": {"barrier for holes": {"bar": "missed, with an error in a change of 0.63 eV, where 0.5 was allowed and predicting no change gives 1.03", "least_change_taken_as_resolved": "0.65 eV"}}, "failed": {"barrier for electrons": "an error in a change of 1.63 eV, against a bar of 0.50 and 1.60 for predicting no change"}}, "known_limit": "Against 12 measured cases on GaN and SiC, ten of this method's conduction edges were within about 0.8 eV, as often high as low. MgO's was about 3 eV too low, and that of an oxide of Al and Ti 1.5 eV too high. So a change in the barrier for electrons between insulators was no better than predicting none.", "caveats": ["By our own rule, a cell is partly crystallised if its cations' strongest Bragg peak is over half a perfect crystal's. Glassy ones have 0.15 to 0.4 of it, and some lie between.", "The hybrid's gaps of these glasses can miss those of real films by about 2 eV either way. Silica's is 9.9 eV against a measured 8.9 (Afanas'ev and Stesmans, 2000), and MgO's barriers on GaN are 2.3 eV for holes and 0.1 for electrons, against a measured 1.2 and 2.8 (Supardan and colleagues, 2019)."], "quench_ps": 13.8, "partly_crystallised": false, "strongest_bragg_peak_of_the_cations": 0.231, "barriers_ev": {"electrons": 0.653, "holes": 0.302}, "r2scan_gap_at_one_k_point_ev": 2.088, "largest_force_left_ev_angstrom": 0.136, "structure_from_learned_potential": {"lattice_angstrom": [[9.567, 5.524, 0.0], [-9.567, 5.524, 0.0], [0.0, 0.0, 44.876]], "sites_fractional": [["Ga", 0.0074, 0.5061, 0.6255], ["Ga", 0.1722, 0.8372, 0.6242], ["Ga", 0.0068, 0.0032, 0.6279], ["Ga", 0.1764, 0.336, 0.6238], ["Ga", 0.3392, 0.6706, 0.6263], ["Ga", 0.3392, 0.1706, 0.6212], ["Ga", 0.5093, 0.5035, 0.6236], ["Ga", 0.6729, 0.8356, 0.6243], ["Ga", 0.5082, 0.0081, 0.6259], ["Ga", 0.6738, 0.3388, 0.6265], ["Ga", 0.8458, 0.6704, 0.6259], ["Ga", 0.8406, 0.1698, 0.6234], ["N", 0.1722, 0.6687, 0.6106], ["N", 0.3407, 0.0035, 0.61], ["N", 0.1689, 0.1679, 0.61], ["N", 0.3405, 0.5046, 0.611], ["N", 0.5063, 0.8382, 0.6113], ["N", 0.5091, 0.3381, 0.6098], ["N", 0.6784, 0.6713, 0.6111], ["N", 0.8411, 0.0024, 0.6111], ["N", 0.674, 0.1724, 0.611], ["N", 0.8404, 0.5036, 0.6112], ["N", 0.0052, 0.8379, 0.6112], ["N", 0.0089, 0.3389, 0.6116], ["Ga", 0.1673, 0.6665, 0.5674], ["Ga", 0.3345, 0.9999, 0.5668], ["Ga", 0.1657, 0.1661, 0.5669], ["Ga", 0.3343, 0.5011, 0.5673], ["Ga", 0.5005, 0.834, 0.5677], ["Ga", 0.5019, 0.3344, 0.5667], ["Ga", 0.6689, 0.6677, 0.5674], ["Ga", 0.8349, 1.0, 0.5675], ["Ga", 0.6669, 0.1673, 0.5675], ["Ga", 0.8341, 0.5006, 0.5676], ["Ga", 0.0003, 0.8342, 0.5677], ["Ga", 0.0013, 0.3346, 0.5674], ["N", 0.0, 0.5, 0.5531], ["N", 0.1667, 0.8333, 0.5531], ["N", 0.0, 0.0, 0.5531], ["N", 0.1667, 0.3333, 0.5531], ["N", 0.3333, 0.6667, 0.5531], ["N", 0.3333, 0.1667, 0.5531], ["N", 0.5, 0.5, 0.5531], ["N", 0.6667, 0.8333, 0.5531], ["N", 0.5, 0.0, 0.5531], ["N", 0.6667, 0.3333, 0.5531], ["N", 0.8333, 0.6667, 0.5531], ["N", 0.8333, 0.1667, 0.5531], ["Ga", 0.0, 0.5, 0.5095], ["Ga", 0.1667, 0.8333, 0.5095], ["Ga", 0.0, 0.0, 0.5095], ["Ga", 0.1667, 0.3333, 0.5095], ["Ga", 0.3333, 0.6667, 0.5095], ["Ga", 0.3333, 0.1667, 0.5095], ["Ga", 0.5, 0.5, 0.5095], ["Ga", 0.6667, 0.8333, 0.5095], ["Ga", 0.5, 0.0, 0.5095], ["Ga", 0.6667, 0.3333, 0.5095], ["Ga", 0.8333, 0.6667, 0.5095], ["Ga", 0.8333, 0.1667, 0.5095], ["N", 0.1667, 0.6667, 0.4952], ["N", 0.3333, 1.0, 0.4952], ["N", 0.1667, 0.1667, 0.4952], ["N", 0.3333, 0.5, 0.4952], ["N", 0.5, 0.8333, 0.4952], ["N", 0.5, 0.3333, 0.4952], ["N", 0.6667, 0.6667, 0.4952], ["N", 0.8333, 1.0, 0.4952], ["N", 0.6667, 0.1667, 0.4952], ["N", 0.8333, 0.5, 0.4952], ["N", 0.0, 0.8333, 0.4952], ["N", 1.0, 0.3333, 0.4952], ["Ga", 0.1667, 0.6667, 0.4516], ["Ga", 0.3333, 1.0, 0.4516], ["Ga", 0.1667, 0.1667, 0.4516], ["Ga", 0.3333, 0.5, 0.4516], ["Ga", 0.5, 0.8333, 0.4516], ["Ga", 0.5, 0.3333, 0.4516], ["Ga", 0.6667, 0.6667, 0.4516], ["Ga", 0.8333, 1.0, 0.4516], ["Ga", 0.6667, 0.1667, 0.4516], ["Ga", 0.8333, 0.5, 0.4516], ["Ga", 0.0, 0.8333, 0.4516], ["Ga", 1.0, 0.3333, 0.4516], ["N", 0.0, 0.5, 0.4373], ["N", 0.1667, 0.8333, 0.4373], ["N", 0.0, 0.0, 0.4373], ["N", 0.1667, 0.3333, 0.4373], ["N", 0.3333, 0.6667, 0.4373], ["N", 0.3333, 0.1667, 0.4373], ["N", 0.5, 0.5, 0.4373], ["N", 0.6667, 0.8333, 0.4373], ["N", 0.5, 0.0, 0.4373], ["N", 0.6667, 0.3333, 0.4373], ["N", 0.8333, 0.6667, 0.4373], ["N", 0.8333, 0.1667, 0.4373], ["Ga", 0.0, 0.5, 0.3937], ["Ga", 0.1667, 0.8333, 0.3937], ["Ga", 0.0, 0.0, 0.3937], ["Ga", 0.1667, 0.3333, 0.3937], ["Ga", 0.3333, 0.6667, 0.3937], ["Ga", 0.3333, 0.1667, 0.3937], ["Ga", 0.5, 0.5, 0.3937], ["Ga", 0.6667, 0.8333, 0.3937], ["Ga", 0.5, 0.0, 0.3937], ["Ga", 0.6667, 0.3333, 0.3937], ["Ga", 0.8333, 0.6667, 0.3937], ["Ga", 0.8333, 0.1667, 0.3937], ["N", 0.1667, 0.6667, 0.3795], ["N", 0.3333, 1.0, 0.3795], ["N", 0.1667, 0.1667, 0.3795], ["N", 0.3333, 0.5, 0.3795], ["N", 0.5, 0.8333, 0.3795], ["N", 0.5, 0.3333, 0.3795], ["N", 0.6667, 0.6667, 0.3795], ["N", 0.8333, 1.0, 0.3795], ["N", 0.6667, 0.1667, 0.3795], ["N", 0.8333, 0.5, 0.3795], ["N", 0.0, 0.8333, 0.3795], ["N", 1.0, 0.3333, 0.3795], ["H", 0.3333, 1.0, 0.3567], ["H", 0.1667, 0.1667, 0.3567], ["H", 0.3333, 0.5, 0.3567], ["H", 0.5, 0.8333, 0.3567], ["H", 0.6667, 0.6667, 0.3567], ["H", 0.6667, 0.1667, 0.3567], ["H", 0.8333, 0.5, 0.3567], ["H", 0.0, 0.8333, 0.3567], ["H", 1.0, 0.3333, 0.3567], ["Ga", 0.9977, 0.5044, 0.0007], ["Ga", 0.1621, 0.8374, 0.0002], ["Ga", 0.9898, 0.0011, 0.0013], ["Ga", 0.1611, 0.3321, 0.999], ["Ga", 0.3304, 0.6628, 0.0002], ["Ga", 0.3299, 0.1661, 0.9978], ["Ga", 0.4952, 0.496, 0.9999], ["Ga", 0.6612, 0.8315, 0.9999], ["Ga", 0.4967, 0.9997, 0.0015], ["Ga", 0.6638, 0.3327, 0.9987], ["Ga", 0.8278, 0.6658, 0.0081], ["Ga", 0.8287, 0.1618, 0.999], ["N", 0.1652, 0.6701, 0.0139], ["N", 0.3295, 0.0016, 0.0146], ["N", 0.163, 0.167, 0.0136], ["N", 0.3288, 0.4962, 0.014], ["N", 0.4946, 0.8306, 0.0147], ["N", 0.4975, 0.331, 0.014], ["N", 0.6593, 0.6621, 0.0151], ["N", 0.8253, 0.9983, 0.0159], ["N", 0.6654, 0.168, 0.0138], ["N", 0.8285, 0.4983, 0.0152], ["N", 0.995, 0.834, 0.0147], ["N", 0.9954, 0.3347, 0.0132], ["Ga", 0.1672, 0.6676, 0.0577], ["Ga", 0.3333, 0.0011, 0.0578], ["Ga", 0.1674, 0.1677, 0.0573], ["Ga", 0.3325, 0.4992, 0.0577], ["Ga", 0.4994, 0.8331, 0.0579], ["Ga", 0.4997, 0.3325, 0.0573], ["Ga", 0.6637, 0.6662, 0.0589], ["Ga", 0.8323, 0.0002, 0.0584], ["Ga", 0.6672, 0.167, 0.0575], ["Ga", 0.8325, 0.4977, 0.0589], ["Ga", 0.0015, 0.8353, 0.0589], ["Ga", 0.9995, 0.333, 0.0573], ["N", 0.0, 0.5, 0.0721], ["N", 0.1667, 0.8333, 0.0721], ["N", 0.0, 0.0, 0.0721], ["N", 0.1667, 0.3333, 0.0721], ["N", 0.3333, 0.6667, 0.0721], ["N", 0.3333, 0.1667, 0.0721], ["N", 0.5, 0.5, 0.0721], ["N", 0.6667, 0.8333, 0.0721], ["N", 0.5, 0.0, 0.0721], ["N", 0.6667, 0.3333, 0.0721], ["N", 0.8333, 0.6667, 0.0721], ["N", 0.8333, 0.1667, 0.0721], ["Ga", 0.0, 0.5, 0.1157], ["Ga", 0.1667, 0.8333, 0.1157], ["Ga", 0.0, 0.0, 0.1157], ["Ga", 0.1667, 0.3333, 0.1157], ["Ga", 0.3333, 0.6667, 0.1157], ["Ga", 0.3333, 0.1667, 0.1157], ["Ga", 0.5, 0.5, 0.1157], ["Ga", 0.6667, 0.8333, 0.1157], ["Ga", 0.5, 0.0, 0.1157], ["Ga", 0.6667, 0.3333, 0.1157], ["Ga", 0.8333, 0.6667, 0.1157], ["Ga", 0.8333, 0.1667, 0.1157], ["N", 0.1667, 0.6667, 0.13], ["N", 0.3333, 1.0, 0.13], ["N", 0.1667, 0.1667, 0.13], ["N", 0.3333, 0.5, 0.13], ["N", 0.5, 0.8333, 0.13], ["N", 0.5, 0.3333, 0.13], ["N", 0.6667, 0.6667, 0.13], ["N", 0.8333, 1.0, 0.13], ["N", 0.6667, 0.1667, 0.13], ["N", 0.8333, 0.5, 0.13], ["N", 0.0, 0.8333, 0.13], ["N", 1.0, 0.3333, 0.13], ["Ga", 0.1667, 0.6667, 0.1736], ["Ga", 0.3333, 1.0, 0.1736], ["Ga", 0.1667, 0.1667, 0.1736], ["Ga", 0.3333, 0.5, 0.1736], ["Ga", 0.5, 0.8333, 0.1736], ["Ga", 0.5, 0.3333, 0.1736], ["Ga", 0.6667, 0.6667, 0.1736], ["Ga", 0.8333, 1.0, 0.1736], ["Ga", 0.6667, 0.1667, 0.1736], ["Ga", 0.8333, 0.5, 0.1736], ["Ga", 0.0, 0.8333, 0.1736], ["Ga", 1.0, 0.3333, 0.1736], ["N", 0.0, 0.5, 0.1879], ["N", 0.1667, 0.8333, 0.1879], ["N", 0.0, 0.0, 0.1879], ["N", 0.1667, 0.3333, 0.1879], ["N", 0.3333, 0.6667, 0.1879], ["N", 0.3333, 0.1667, 0.1879], ["N", 0.5, 0.5, 0.1879], ["N", 0.6667, 0.8333, 0.1879], ["N", 0.5, 0.0, 0.1879], ["N", 0.6667, 0.3333, 0.1879], ["N", 0.8333, 0.6667, 0.1879], ["N", 0.8333, 0.1667, 0.1879], ["Ga", 0.0, 0.5, 0.2315], ["Ga", 0.1667, 0.8333, 0.2315], ["Ga", 0.0, 0.0, 0.2315], ["Ga", 0.1667, 0.3333, 0.2315], ["Ga", 0.3333, 0.6667, 0.2315], ["Ga", 0.3333, 0.1667, 0.2315], ["Ga", 0.5, 0.5, 0.2315], ["Ga", 0.6667, 0.8333, 0.2315], ["Ga", 0.5, 0.0, 0.2315], ["Ga", 0.6667, 0.3333, 0.2315], ["Ga", 0.8333, 0.6667, 0.2315], ["Ga", 0.8333, 0.1667, 0.2315], ["N", 0.1667, 0.6667, 0.2458], ["N", 0.3333, 1.0, 0.2458], ["N", 0.1667, 0.1667, 0.2458], ["N", 0.3333, 0.5, 0.2458], ["N", 0.5, 0.8333, 0.2458], ["N", 0.5, 0.3333, 0.2458], ["N", 0.6667, 0.6667, 0.2458], ["N", 0.8333, 1.0, 0.2458], ["N", 0.6667, 0.1667, 0.2458], ["N", 0.8333, 0.5, 0.2458], ["N", 0.0, 0.8333, 0.2458], ["N", 1.0, 0.3333, 0.2458], ["H", 0.3333, 1.0, 0.2685], ["H", 0.1667, 0.1667, 0.2685], ["H", 0.3333, 0.5, 0.2685], ["H", 0.5, 0.8333, 0.2685], ["H", 0.6667, 0.6667, 0.2685], ["H", 0.6667, 0.1667, 0.2685], ["H", 0.8333, 0.5, 0.2685], ["H", 0.0, 0.8333, 0.2685], ["H", 1.0, 0.3333, 0.2685], ["O", 0.9915, 0.49, 0.6678], ["O", 0.4269, 0.0309, 0.7968], ["O", 0.8527, 0.1651, 0.6648], ["N", 0.6695, 0.6228, 0.7809], ["O", 0.5049, 0.8199, 0.7725], ["Lu", 0.2844, 0.5071, 0.8555], ["O", 0.4911, 0.9958, 0.9603], ["Ta", 0.4764, 0.8979, 0.8067], ["O", 0.7031, 0.792, 0.8947], ["O", 0.9763, 0.5406, 0.961], ["N", 0.0791, 0.197, 0.7252], ["O", 0.7038, 0.5057, 0.7225], ["O", 0.429, 0.2227, 0.841], ["Ta", 0.0746, 0.1564, 0.8704], ["O", 0.1901, 0.3342, 0.6671], ["O", 0.3939, 0.6394, 0.8908], ["Ta", 0.796, 0.9307, 0.9304], ["Ta", 0.1986, 0.1677, 0.6897], ["Ta", 0.8097, 0.6939, 0.8913], ["O", 0.9667, 0.188, 0.7765], ["O", 0.1995, 0.2888, 0.8389], ["N", 0.4692, 0.4971, 0.8349], ["N", 0.3351, 0.1805, 0.9555], ["Lu", 0.837, 0.0526, 0.8171], ["O", 0.3463, 0.1981, 0.6616], ["Ta", 0.3278, 0.2651, 0.8104], ["O", 0.1457, 0.3686, 0.8929], ["Ta", 0.1319, 0.7223, 0.8742], ["Lu", 0.3362, 0.5034, 0.9286], ["O", 0.4124, 0.3813, 0.903], ["Lu", 0.5689, 0.4082, 0.8682], ["O", 0.1872, 0.4738, 0.7242], ["O", 0.3409, 0.7159, 0.8255], ["N", 0.1071, 0.4983, 0.7806], ["O", 0.2948, 0.3783, 0.7756], ["N", 0.6969, 0.5208, 0.9106], ["Ta", 0.1416, 0.6438, 0.8077], ["Lu", 0.6578, 0.7889, 0.7548], ["O", 0.2551, 0.0543, 0.7112], ["O", 0.7625, 0.3598, 0.7808], ["O", 0.6334, 0.8344, 0.8293], ["Ta", 0.3404, 0.8445, 0.6823], ["N", 0.5111, 0.0175, 0.67], ["Lu", 0.6497, 0.1448, 0.9324], ["Ta", 0.1279, 0.3473, 0.7595], ["N", 0.2099, 0.0884, 0.7964], ["N", 0.9698, 0.6427, 0.8989], ["O", 0.1487, 0.3489, 0.9565], ["O", 0.842, 0.8453, 0.7214], ["Ta", 0.6347, 0.6549, 0.822], ["O", 0.988, 0.6753, 0.7991], ["O", 0.9876, 0.6497, 0.7265], ["Lu", 0.009, 0.3254, 0.6903], ["Ta", 0.8456, 0.4822, 0.9301], ["Lu", 0.1296, 0.011, 0.9335], ["O", 0.7622, 0.0156, 0.7344], ["O", 0.6676, 0.9906, 0.909], ["Ta", 0.4899, 0.327, 0.9357], ["O", 0.2469, 0.7949, 0.7799], ["O", 0.6871, 0.84, 0.666], ["O", 0.9753, 0.9979, 0.8439], ["Lu", 0.3183, 0.8242, 0.9417], ["N", 0.8361, 0.1534, 0.9566], ["N", 0.8678, 0.3381, 0.9116], ["N", 0.3434, 0.6815, 0.669], ["N", 0.6783, 0.8245, 0.9596], ["O", 0.8641, 0.9219, 0.784], ["O", 0.531, 0.6325, 0.7237], ["O", 0.166, 0.8625, 0.9591], ["O", 0.7144, 0.3451, 0.85], ["Lu", 0.3135, 0.0156, 0.7566], ["O", 0.3822, 0.334, 0.7124], ["Lu", 0.6055, 0.2319, 0.8118], ["O", 0.0692, 0.936, 0.7502], ["O", 0.6743, 0.0769, 0.7982], ["Lu", 0.7304, 0.1901, 0.7527], ["Lu", 0.4979, 0.2058, 0.6933], ["O", 0.5247, 0.5281, 0.6641], ["Lu", 0.5451, 0.8432, 0.8768], ["N", 0.864, 0.3492, 0.7198], ["Lu", 0.831, 0.5601, 0.765], ["Lu", 0.369, 0.0479, 0.871], ["Lu", 0.3644, 0.516, 0.6908], ["Lu", 0.0336, 0.8944, 0.8099], ["O", 0.9786, 0.0114, 0.9612], ["N", 0.182, 0.8362, 0.6655], ["N", 0.9766, 0.1097, 0.9083], ["Ta", 0.8341, 0.4717, 0.6939], ["O", 0.5108, 0.9874, 0.8482], ["O", 0.5311, 0.1418, 0.7363], ["N", 0.0444, 0.021, 0.6701], ["O", 0.1941, 0.0877, 0.8851], ["O", 0.8671, 0.6684, 0.6697], ["Ta", 0.9541, 0.0161, 0.7456], ["Lu", 0.0433, 0.8441, 0.6986], ["Lu", 0.6939, 0.6749, 0.6895], ["O", 0.4822, 0.4793, 0.9585], ["O", 0.4851, 0.3056, 0.7844], ["Lu", 0.9047, 0.3721, 0.8638], ["O", 0.1522, 0.8505, 0.8443], ["N", 0.6862, 0.3533, 0.6687], ["Ta", 0.9877, 0.2627, 0.9302], ["N", 0.7633, 0.6455, 0.8492], ["N", 0.1015, 0.5608, 0.8496], ["N", 0.6729, 0.3494, 0.9558], ["O", 0.5143, 0.2035, 0.9034], ["O", 0.9218, 0.8441, 0.9193], ["Lu", 0.6952, 0.0068, 0.6881], ["O", 0.9237, 0.2014, 0.8513], ["Lu", 0.1672, 0.6478, 0.7403], ["O", 0.3116, 0.8455, 0.7239], ["O", 0.3207, 0.6505, 0.9588], ["N", 0.302, 0.843, 0.8949], ["Lu", 0.5087, 0.4454, 0.7488]]}, "structure_after_r2scan": {"lattice_angstrom": [[9.567, 5.524, 0.0], [-9.567, 5.524, 0.0], [0.0, 0.0, 44.876]], "sites_fractional": [["Ga", 0.004, 0.5023, 0.6259], ["Ga", 0.1693, 0.8335, 0.6244], ["Ga", 0.0044, 0.0001, 0.6279], ["Ga", 0.1731, 0.3326, 0.6239], ["Ga", 0.3367, 0.6678, 0.6262], ["Ga", 0.3366, 0.1683, 0.6214], ["Ga", 0.5057, 0.5003, 0.6237], ["Ga", 0.6702, 0.832, 0.6242], ["Ga", 0.5054, 0.0049, 0.626], ["Ga", 0.6705, 0.3357, 0.6265], ["Ga", 0.8424, 0.667, 0.626], ["Ga", 0.8369, 0.1656, 0.6234], ["N", 0.1691, 0.6649, 0.6106], ["N", 0.338, 0.0008, 0.6101], ["N", 0.1667, 0.1654, 0.6099], ["N", 0.3374, 0.5016, 0.6109], ["N", 0.5041, 0.8356, 0.6111], ["N", 0.5064, 0.3356, 0.6097], ["N", 0.6754, 0.6678, 0.611], ["N", 0.8387, 0.9991, 0.6109], ["N", 0.6712, 0.1694, 0.611], ["N", 0.8381, 0.5009, 0.6112], ["N", 0.0028, 0.8347, 0.6112], ["N", 0.0055, 0.3353, 0.6117], ["Ga", 0.1669, 0.6661, 0.5676], ["Ga", 0.3342, 0.9996, 0.5671], ["Ga", 0.1655, 0.1659, 0.567], ["Ga", 0.3338, 0.5008, 0.5674], ["Ga", 0.5003, 0.8339, 0.5678], ["Ga", 0.5017, 0.3342, 0.5669], ["Ga", 0.6686, 0.6672, 0.5675], ["Ga", 0.8347, 0.9996, 0.5676], ["Ga", 0.6665, 0.167, 0.5676], ["Ga", 0.8338, 0.5003, 0.5677], ["Ga", 1.0, 0.8338, 0.5678], ["Ga", 0.001, 0.3343, 0.5676], ["N", 0.0, 0.5, 0.5531], ["N", 0.1667, 0.8333, 0.5531], ["N", 0.0, 0.0, 0.5531], ["N", 0.1667, 0.3333, 0.5531], ["N", 0.3333, 0.6667, 0.5531], ["N", 0.3333, 0.1667, 0.5531], ["N", 0.5, 0.5, 0.5531], ["N", 0.6667, 0.8333, 0.5531], ["N", 0.5, 0.0, 0.5531], ["N", 0.6667, 0.3333, 0.5531], ["N", 0.8333, 0.6667, 0.5531], ["N", 0.8333, 0.1667, 0.5531], ["Ga", 0.0, 0.5, 0.5095], ["Ga", 0.1667, 0.8333, 0.5095], ["Ga", 0.0, 0.0, 0.5095], ["Ga", 0.1667, 0.3333, 0.5095], ["Ga", 0.3333, 0.6667, 0.5095], ["Ga", 0.3333, 0.1667, 0.5095], ["Ga", 0.5, 0.5, 0.5095], ["Ga", 0.6667, 0.8333, 0.5095], ["Ga", 0.5, 0.0, 0.5095], ["Ga", 0.6667, 0.3333, 0.5095], ["Ga", 0.8333, 0.6667, 0.5095], ["Ga", 0.8333, 0.1667, 0.5095], ["N", 0.1667, 0.6667, 0.4952], ["N", 0.3333, 1.0, 0.4952], ["N", 0.1667, 0.1667, 0.4952], ["N", 0.3333, 0.5, 0.4952], ["N", 0.5, 0.8333, 0.4952], ["N", 0.5, 0.3333, 0.4952], ["N", 0.6667, 0.6667, 0.4952], ["N", 0.8333, 1.0, 0.4952], ["N", 0.6667, 0.1667, 0.4952], ["N", 0.8333, 0.5, 0.4952], ["N", 0.0, 0.8333, 0.4952], ["N", 1.0, 0.3333, 0.4952], ["Ga", 0.1667, 0.6667, 0.4516], ["Ga", 0.3333, 1.0, 0.4516], ["Ga", 0.1667, 0.1667, 0.4516], ["Ga", 0.3333, 0.5, 0.4516], ["Ga", 0.5, 0.8333, 0.4516], ["Ga", 0.5, 0.3333, 0.4516], ["Ga", 0.6667, 0.6667, 0.4516], ["Ga", 0.8333, 1.0, 0.4516], ["Ga", 0.6667, 0.1667, 0.4516], ["Ga", 0.8333, 0.5, 0.4516], ["Ga", 0.0, 0.8333, 0.4516], ["Ga", 1.0, 0.3333, 0.4516], ["N", 0.0, 0.5, 0.4373], ["N", 0.1667, 0.8333, 0.4373], ["N", 0.0, 0.0, 0.4373], ["N", 0.1667, 0.3333, 0.4373], ["N", 0.3333, 0.6667, 0.4373], ["N", 0.3333, 0.1667, 0.4373], ["N", 0.5, 0.5, 0.4373], ["N", 0.6667, 0.8333, 0.4373], ["N", 0.5, 0.0, 0.4373], ["N", 0.6667, 0.3333, 0.4373], ["N", 0.8333, 0.6667, 0.4373], ["N", 0.8333, 0.1667, 0.4373], ["Ga", 0.0, 0.5, 0.3937], ["Ga", 0.1667, 0.8333, 0.3937], ["Ga", 0.0, 0.0, 0.3937], ["Ga", 0.1667, 0.3333, 0.3937], ["Ga", 0.3333, 0.6667, 0.3937], ["Ga", 0.3333, 0.1667, 0.3937], ["Ga", 0.5, 0.5, 0.3937], ["Ga", 0.6667, 0.8333, 0.3937], ["Ga", 0.5, 0.0, 0.3937], ["Ga", 0.6667, 0.3333, 0.3937], ["Ga", 0.8333, 0.6667, 0.3937], ["Ga", 0.8333, 0.1667, 0.3937], ["N", 0.1667, 0.6667, 0.3795], ["N", 0.3333, 1.0, 0.3795], ["N", 0.1667, 0.1667, 0.3795], ["N", 0.3333, 0.5, 0.3795], ["N", 0.5, 0.8333, 0.3795], ["N", 0.5, 0.3333, 0.3795], ["N", 0.6667, 0.6667, 0.3795], ["N", 0.8333, 1.0, 0.3795], ["N", 0.6667, 0.1667, 0.3795], ["N", 0.8333, 0.5, 0.3795], ["N", 0.0, 0.8333, 0.3795], ["N", 1.0, 0.3333, 0.3795], ["H", 0.3333, 1.0, 0.3567], ["H", 0.1667, 0.1667, 0.3567], ["H", 0.3333, 0.5, 0.3567], ["H", 0.5, 0.8333, 0.3567], ["H", 0.6667, 0.6667, 0.3567], ["H", 0.6667, 0.1667, 0.3567], ["H", 0.8333, 0.5, 0.3567], ["H", 0.0, 0.8333, 0.3567], ["H", 1.0, 0.3333, 0.3567], ["Ga", 0.9968, 0.5042, 0.0005], ["Ga", 0.1616, 0.8368, 0.0003], ["Ga", 0.9895, 0.0012, 0.0009], ["Ga", 0.1601, 0.3322, 0.9989], ["Ga", 0.3306, 0.662, 0.0], ["Ga", 0.329, 0.1657, 0.9978], ["Ga", 0.4946, 0.4952, 0.9996], ["Ga", 0.6617, 0.8316, 0.9998], ["Ga", 0.496, 0.9994, 0.0014], ["Ga", 0.6633, 0.3324, 0.9984], ["Ga", 0.8273, 0.6659, 0.0074], ["Ga", 0.828, 0.1618, 0.9992], ["N", 0.1649, 0.6694, 0.0138], ["N", 0.329, 0.0012, 0.0147], ["N", 0.1624, 0.1673, 0.0136], ["N", 0.3284, 0.4956, 0.014], ["N", 0.4947, 0.8305, 0.0146], ["N", 0.4972, 0.3308, 0.014], ["N", 0.6587, 0.6614, 0.0151], ["N", 0.8258, 0.9986, 0.016], ["N", 0.6644, 0.1675, 0.014], ["N", 0.8282, 0.4986, 0.0151], ["N", 0.9947, 0.8342, 0.0146], ["N", 0.9953, 0.3351, 0.0134], ["Ga", 0.1671, 0.6674, 0.0575], ["Ga", 0.3334, 0.0012, 0.0577], ["Ga", 0.1673, 0.1676, 0.0572], ["Ga", 0.3325, 0.499, 0.0575], ["Ga", 0.4994, 0.8331, 0.0577], ["Ga", 0.4996, 0.3325, 0.0572], ["Ga", 0.6637, 0.666, 0.0587], ["Ga", 0.8323, 0.0002, 0.0583], ["Ga", 0.6668, 0.167, 0.0574], ["Ga", 0.8322, 0.4978, 0.0587], ["Ga", 0.0011, 0.8352, 0.0587], ["Ga", 0.9995, 0.333, 0.0572], ["N", 0.0, 0.5, 0.0721], ["N", 0.1667, 0.8333, 0.0721], ["N", 0.0, 0.0, 0.0721], ["N", 0.1667, 0.3333, 0.0721], ["N", 0.3333, 0.6667, 0.0721], ["N", 0.3333, 0.1667, 0.0721], ["N", 0.5, 0.5, 0.0721], ["N", 0.6667, 0.8333, 0.0721], ["N", 0.5, 0.0, 0.0721], ["N", 0.6667, 0.3333, 0.0721], ["N", 0.8333, 0.6667, 0.0721], ["N", 0.8333, 0.1667, 0.0721], ["Ga", 0.0, 0.5, 0.1157], ["Ga", 0.1667, 0.8333, 0.1157], ["Ga", 0.0, 0.0, 0.1157], ["Ga", 0.1667, 0.3333, 0.1157], ["Ga", 0.3333, 0.6667, 0.1157], ["Ga", 0.3333, 0.1667, 0.1157], ["Ga", 0.5, 0.5, 0.1157], ["Ga", 0.6667, 0.8333, 0.1157], ["Ga", 0.5, 0.0, 0.1157], ["Ga", 0.6667, 0.3333, 0.1157], ["Ga", 0.8333, 0.6667, 0.1157], ["Ga", 0.8333, 0.1667, 0.1157], ["N", 0.1667, 0.6667, 0.13], ["N", 0.3333, 1.0, 0.13], ["N", 0.1667, 0.1667, 0.13], ["N", 0.3333, 0.5, 0.13], ["N", 0.5, 0.8333, 0.13], ["N", 0.5, 0.3333, 0.13], ["N", 0.6667, 0.6667, 0.13], ["N", 0.8333, 1.0, 0.13], ["N", 0.6667, 0.1667, 0.13], ["N", 0.8333, 0.5, 0.13], ["N", 0.0, 0.8333, 0.13], ["N", 1.0, 0.3333, 0.13], ["Ga", 0.1667, 0.6667, 0.1736], ["Ga", 0.3333, 1.0, 0.1736], ["Ga", 0.1667, 0.1667, 0.1736], ["Ga", 0.3333, 0.5, 0.1736], ["Ga", 0.5, 0.8333, 0.1736], ["Ga", 0.5, 0.3333, 0.1736], ["Ga", 0.6667, 0.6667, 0.1736], ["Ga", 0.8333, 1.0, 0.1736], ["Ga", 0.6667, 0.1667, 0.1736], ["Ga", 0.8333, 0.5, 0.1736], ["Ga", 0.0, 0.8333, 0.1736], ["Ga", 1.0, 0.3333, 0.1736], ["N", 0.0, 0.5, 0.1879], ["N", 0.1667, 0.8333, 0.1879], ["N", 0.0, 0.0, 0.1879], ["N", 0.1667, 0.3333, 0.1879], ["N", 0.3333, 0.6667, 0.1879], ["N", 0.3333, 0.1667, 0.1879], ["N", 0.5, 0.5, 0.1879], ["N", 0.6667, 0.8333, 0.1879], ["N", 0.5, 0.0, 0.1879], ["N", 0.6667, 0.3333, 0.1879], ["N", 0.8333, 0.6667, 0.1879], ["N", 0.8333, 0.1667, 0.1879], ["Ga", 0.0, 0.5, 0.2315], ["Ga", 0.1667, 0.8333, 0.2315], ["Ga", 0.0, 0.0, 0.2315], ["Ga", 0.1667, 0.3333, 0.2315], ["Ga", 0.3333, 0.6667, 0.2315], ["Ga", 0.3333, 0.1667, 0.2315], ["Ga", 0.5, 0.5, 0.2315], ["Ga", 0.6667, 0.8333, 0.2315], ["Ga", 0.5, 0.0, 0.2315], ["Ga", 0.6667, 0.3333, 0.2315], ["Ga", 0.8333, 0.6667, 0.2315], ["Ga", 0.8333, 0.1667, 0.2315], ["N", 0.1667, 0.6667, 0.2458], ["N", 0.3333, 1.0, 0.2458], ["N", 0.1667, 0.1667, 0.2458], ["N", 0.3333, 0.5, 0.2458], ["N", 0.5, 0.8333, 0.2458], ["N", 0.5, 0.3333, 0.2458], ["N", 0.6667, 0.6667, 0.2458], ["N", 0.8333, 1.0, 0.2458], ["N", 0.6667, 0.1667, 0.2458], ["N", 0.8333, 0.5, 0.2458], ["N", 0.0, 0.8333, 0.2458], ["N", 1.0, 0.3333, 0.2458], ["H", 0.3333, 1.0, 0.2685], ["H", 0.1667, 0.1667, 0.2685], ["H", 0.3333, 0.5, 0.2685], ["H", 0.5, 0.8333, 0.2685], ["H", 0.6667, 0.6667, 0.2685], ["H", 0.6667, 0.1667, 0.2685], ["H", 0.8333, 0.5, 0.2685], ["H", 0.0, 0.8333, 0.2685], ["H", 1.0, 0.3333, 0.2685], ["O", 0.9849, 0.4818, 0.668], ["O", 0.4174, 0.0137, 0.7971], ["O", 0.8444, 0.1545, 0.6645], ["N", 0.6604, 0.6145, 0.7812], ["O", 0.4981, 0.8146, 0.7735], ["Lu", 0.2769, 0.5002, 0.855], ["O", 0.4891, 0.994, 0.9604], ["Ta", 0.4827, 0.8961, 0.8086], ["O", 0.6998, 0.7865, 0.8947], ["O", 0.9737, 0.5354, 0.9607], ["N", 0.0702, 0.1883, 0.7247], ["O", 0.6939, 0.4945, 0.7224], ["O", 0.4197, 0.2154, 0.8406], ["Ta", 0.0695, 0.1541, 0.8711], ["O", 0.1836, 0.3287, 0.6668], ["O", 0.3855, 0.6323, 0.8908], ["Ta", 0.7934, 0.924, 0.9299], ["Ta", 0.1939, 0.1619, 0.6899], ["Ta", 0.8076, 0.6886, 0.8909], ["O", 0.9612, 0.1799, 0.7764], ["O", 0.196, 0.2821, 0.8388], ["N", 0.4681, 0.499, 0.8354], ["N", 0.3312, 0.1759, 0.9556], ["Lu", 0.8378, 0.0537, 0.8169], ["O", 0.3434, 0.1957, 0.6615], ["Ta", 0.3116, 0.2471, 0.8095], ["O", 0.1448, 0.361, 0.8931], ["Ta", 0.1305, 0.7173, 0.8742], ["Lu", 0.3311, 0.496, 0.9282], ["O", 0.4107, 0.3772, 0.9032], ["Lu", 0.5621, 0.4054, 0.8676], ["O", 0.1786, 0.4654, 0.7237], ["O", 0.3318, 0.7164, 0.8242], ["N", 0.0983, 0.4901, 0.7798], ["O", 0.2841, 0.3666, 0.7759], ["N", 0.6943, 0.5144, 0.9096], ["Ta", 0.1307, 0.6361, 0.8068], ["Lu", 0.6482, 0.7811, 0.7549], ["O", 0.2524, 0.048, 0.7106], ["O", 0.7478, 0.3543, 0.7801], ["O", 0.6297, 0.8353, 0.83], ["Ta", 0.3354, 0.8387, 0.6825], ["N", 0.5065, 0.0109, 0.6698], ["Lu", 0.6458, 0.1408, 0.9318], ["Ta", 0.1195, 0.3404, 0.7591], ["N", 0.1939, 0.0697, 0.7966], ["N", 0.9666, 0.635, 0.8984], ["O", 0.1451, 0.3468, 0.9567], ["O", 0.8288, 0.8374, 0.721], ["Ta", 0.6316, 0.6548, 0.8222], ["O", 0.9683, 0.6582, 0.8022], ["O", 0.9753, 0.6396, 0.7254], ["Lu", 0.0, 0.3141, 0.6904], ["Ta", 0.8436, 0.4782, 0.9297], ["Lu", 0.1279, 0.0059, 0.9332], ["O", 0.7527, 0.008, 0.7351], ["O", 0.6616, 0.9826, 0.9098], ["Ta", 0.4862, 0.3209, 0.9358], ["O", 0.2114, 0.7819, 0.7774], ["O", 0.6824, 0.8324, 0.6656], ["O", 0.9682, 0.9936, 0.8451], ["Lu", 0.3163, 0.8202, 0.9418], ["N", 0.8323, 0.1531, 0.9572], ["N", 0.863, 0.3324, 0.9113], ["N", 0.3405, 0.6785, 0.6688], ["N", 0.6798, 0.8191, 0.9598], ["O", 0.8582, 0.9135, 0.7844], ["O", 0.5217, 0.6241, 0.7241], ["O", 0.1638, 0.8586, 0.9593], ["O", 0.7053, 0.3398, 0.8494], ["Lu", 0.3016, 0.0021, 0.7569], ["O", 0.3736, 0.3287, 0.7123], ["Lu", 0.5953, 0.224, 0.8117], ["O", 0.0598, 0.9294, 0.747], ["O", 0.6745, 0.0791, 0.7989], ["Lu", 0.7217, 0.1846, 0.7525], ["Lu", 0.4921, 0.197, 0.6932], ["O", 0.5163, 0.524, 0.6639], ["Lu", 0.5394, 0.8362, 0.8775], ["N", 0.8533, 0.3365, 0.7189], ["Lu", 0.8233, 0.5562, 0.7655], ["Lu", 0.3628, 0.043, 0.8712], ["Lu", 0.3556, 0.5094, 0.6912], ["Lu", 0.0169, 0.8787, 0.8124], ["O", 0.9795, 0.0106, 0.9609], ["N", 0.177, 0.828, 0.6657], ["N", 0.9656, 0.1046, 0.9083], ["Ta", 0.8265, 0.4627, 0.6941], ["O", 0.5102, 0.9869, 0.8497], ["O", 0.5221, 0.1304, 0.7362], ["N", 0.0415, 0.0153, 0.6698], ["O", 0.1895, 0.0863, 0.8859], ["O", 0.86, 0.6629, 0.6694], ["Ta", 0.9435, 0.0083, 0.7457], ["Lu", 0.035, 0.8371, 0.6984], ["Lu", 0.6858, 0.6651, 0.69], ["O", 0.4791, 0.4744, 0.9585], ["O", 0.4674, 0.2852, 0.7834], ["Lu", 0.8967, 0.3709, 0.8632], ["O", 0.146, 0.8503, 0.8462], ["N", 0.6791, 0.3478, 0.6683], ["Ta", 0.9819, 0.2583, 0.9306], ["N", 0.7603, 0.6442, 0.849], ["N", 0.0977, 0.5558, 0.8492], ["N", 0.6698, 0.3461, 0.9556], ["O", 0.5082, 0.1955, 0.9038], ["O", 0.9207, 0.8406, 0.9187], ["Lu", 0.689, 0.9966, 0.6883], ["O", 0.9243, 0.2049, 0.8509], ["Lu", 0.1546, 0.6376, 0.7394], ["O", 0.3055, 0.8344, 0.7239], ["O", 0.3202, 0.6471, 0.9589], ["N", 0.2997, 0.8392, 0.8951], ["Lu", 0.4998, 0.4342, 0.7492]]}, "definitions": "The barrier for holes is the channel's valence edge less the insulator's, and that for electrons is the insulator's conduction edge less the channel's. By our own rule, the glass's valence edge passes over one filled level for every 20 anions, which in oxides usually puts it 0.2 to 0.7 eV under the highest, and with nitrogen can put it further. Its conduction edge passes over up to as many empty levels that are spread over fewer than ten atoms.", "run_times": ["r²SCAN and HSE06 on the channel's crystal (4 atoms): 11 s on 16 vCPUs (Intel Xeon).", "melt, quench and vibrations of the glass with PET-MAD, 6 runs (106 atoms): 2,332 to 2,651 s each on 4 vCPUs (AMD EPYC).", "r²SCAN relaxation of the glass in the DFT code, 6 runs (106 atoms): 667 to 1,831 s each on 16 vCPUs (AMD EPYC, Intel Xeon).", "levels of the glass in the DFT code, once with HSE06 and twice with dielectric-dependent PBE0, 6 runs (106 atoms): 679 to 991 s each on 16 vCPUs (Intel Xeon).", "melt and quench of the insulator on the channel with PET-MAD, 10 runs (282 atoms): 724 to 1,543 s each on 16 vCPUs (AMD EPYC, Intel Xeon).", "r²SCAN relaxation of the stack in the DFT code, 10 runs (372 atoms): 419 to 1,287 s each on 16 vCPUs (Intel Xeon)."]}